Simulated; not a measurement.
{"conductor": "Mo (bcc)", "boundary": "Σ11 (332)[1-10] symmetric tilt boundary", "disorientation_deg": 50.5, "guest": "C", "series": ["The resistance that guests add to the Σ11 (332)[1-10] symmetric tilt boundary of Mo (bcc)", "The resistance that C adds to conductors' grain boundaries"], "method": "Landauer transmission at zero bias between two semi-infinite perfect crystals, from plane-wave PAW DFT in our DFT code, in r²SCAN, PBEsol and LAK (the meta-GGA of Lebeda, Aschebrock and Kümmel), all on one structure. The junction's potential comes from a slab of 73 atoms, with about 15 Å or more of each crystal, k-points that span 38 Å or more, a Gaussian smearing of 0.1 eV and no search for lower electronic states. Each crystal's potential comes from a bulk run of its own. The plane waves fade out smoothly around 450 eV in r²SCAN, 390 eV in PBEsol and 570 eV in LAK. The conductance per area, G, is averaged over the electrons' energies at 300 K, with the atoms at rest, and is summed over 1,181 inequivalent k-points in r²SCAN, which the program refined. With G₁ and G₂ the perfect crystals' ballistic conductances, the specific resistance is 1/G − (1/G₁ + 1/G₂)/2, a formula that takes the arriving electrons' directions to be randomised. 1 fΩ m² is 10⁻¹⁵ Ω m². Those sizes and methods are of the cell with 4.3 guests per nm². The clean boundary has the same cutoffs, in its own repeat.", "structure_found_by": "The clean boundary is flat, ordered and at 0 K. 5,443 trials on interatomic potentials, ranked by the learned potential PET-MAD, proposed its forms. r²SCAN relaxed the best in a periodic bicrystal, whose boundaries are about 13 Å apart, and this is the lowest that ended soundly, or the simplest that ties with it. It was then set between two perfect crystals at r²SCAN's lattice, which were held at the offset of that bicrystal's grains, and r²SCAN relaxed the 19 Å between them again, in a slab with about 7 Å or more of each. At 1.07 guests per nm², a learned potential proposed the guest's sites, r²SCAN relaxed 14 of them, and the lowest sound one was taken. Each denser cell starts from that site in a smaller repeat, with no new search, so it needn't be the lowest form at its coverage, and whether it would form wasn't calculated. Every cell was relaxed as a bicrystal with guests at one of its two boundaries, whose grains could part and slide, and then between perfect crystals as the clean one was. The guests are an ordered array, and not a random one. The dilute guest had no moment over 0.1 μB, so no cell has spin.", "tests": "On 15 ordered grain boundaries in 11 conductors, 25 Å of each crystal in the slab changed the resistance by at most 0.5%. Relaxing a region about 10 Å thicker around each of those boundaries changed its resistance by at most 2%. As a second code, SIESTA with TBtrans repeated 200 of our smaller ordered boundaries in PBEsol, on the same structures and by the same formula. Of those, 95 had a guest, and 183 were drawn at random. It gave no result on 2 more. Our DFT code's whole resistance differed from SIESTA's by a median 1.3%, and by at most 20%. In seven null tests, in which the guest was the host's own atom in a shaken supercell, the resistance came within 1.5% of the clean boundary's, and our margin for a real change is twice that. Without the refined run, what the guests add in the main method moved by a median 0.2% of the clean boundary's resistance, and by at most 3%, in 51 cells of 19 cases. A null test at copper's coherent twin was then 3.6% off, so without that run the margin is 7% at a boundary that reflects under a tenth.", "lab_check": "We found no usable measurement of what a known amount of an impurity adds to a boundary's resistance. On elemental metals' clean boundaries this method missed its lab check, as in earlier studies, since real polycrystals resisted up to several times as much.", "the_dilute_site": {"about": "In r²SCAN, PBEsol and RPBE, on r²SCAN's structures, scaled to each method's lattice, at a fixed length and at 0 K. A negative energy favours the boundary over the guest's lowest site in the bulk. In 20 tests, twice the area moved such an energy by about 0.04 eV on average (3 to 6% of the mean size), and by 0.2 eV at most. The lab check above isn't of these energies.", "sort": "an added atom", "distance_from_the_boundary's_plane_A": 0.68, "segregation_energy_eV": {"r²SCAN": -2.14, "PBEsol": -2.15, "RPBE": -1.98}}, "by_coverage": [{"guests_per_nm2": 1.07, "guests'_spacing_along_their_rows_and_between_those_A": [10.3, 9.0], "doubts": ["Some of these results are doubtful; see the notes after them."], "results": {"r²SCAN": {"specific_resistance_fOhm_m2": 0.931, "conductance_per_fOhm_m2": 0.5675, "perfect_crystal's_ballistic_conductance_per_fOhm_m2": 1.2, "percent_of_channels_reflected": 52.8, "program's_estimate_of_the_k_sum's_error_in_the_conductance_percent": 0.9}, "PBEsol": {"specific_resistance_fOhm_m2": 0.895, "conductance_per_fOhm_m2": 0.5892, "perfect_crystal's_ballistic_conductance_per_fOhm_m2": 1.25, "percent_of_channels_reflected": 52.8, "program's_estimate_of_the_k_sum's_error_in_the_conductance_percent": 0.9}, "LAK": {"specific_resistance_fOhm_m2": 0.981, "conductance_per_fOhm_m2": 0.5421, "perfect_crystal's_ballistic_conductance_per_fOhm_m2": 1.16, "percent_of_channels_reflected": 53.2, "program's_estimate_of_the_k_sum's_error_in_the_conductance_percent": 0.9}}, "clean_boundary's_specific_resistance_fOhm_m2": {"r²SCAN": 0.914, "PBEsol": 0.886, "LAK": 0.957}, "added_resistance_fOhm_m2": {"r²SCAN": 0.017, "PBEsol": 0.01, "LAK": 0.024}, "added_as_percent_of_the_clean": {"r²SCAN": 2, "PBEsol": 1, "LAK": 2}, "agreement": "The change is within our margin of 3% in every method.", "in_r²SCAN": {"guest's_neighbours_within_1.25_times_its_shortest_bonds_A": {"Mo": [2.07, 2.1, 2.1, 2.12, 2.16, 2.17]}, "widening_over_the_clean_boundary_A": 0.04, "grains'_slide_from_the_start_A": 0.06, "largest_change_in_a_distance_under_3.5_A_from_the_start_A": 0.04, "guest's_Bader_charge_e": -1.53}, "notes_on_the_results": {"doubts": ["In r²SCAN and PBEsol and LAK this cell or the clean one lacks the second, refined self-consistent run, so their difference is less sure.", "In the transmission's longer slab r²SCAN leaves a force of 0.12 eV/Å on a relaxed atom."]}}, {"guests_per_nm2": 4.3, "guests'_spacing_along_their_rows_and_between_those_A": [4.5, 5.2], "doubts": ["Some of these results are doubtful; see the notes after them."], "results": {"r²SCAN": {"specific_resistance_fOhm_m2": 1.04, "conductance_per_fOhm_m2": 0.5338, "perfect_crystal's_ballistic_conductance_per_fOhm_m2": 1.2, "percent_of_channels_reflected": 55.7, "program's_estimate_of_the_k_sum's_error_in_the_conductance_percent": 0.7}, "PBEsol": {"specific_resistance_fOhm_m2": 0.996, "conductance_per_fOhm_m2": 0.5561, "perfect_crystal's_ballistic_conductance_per_fOhm_m2": 1.25, "percent_of_channels_reflected": 55.4, "program's_estimate_of_the_k_sum's_error_in_the_conductance_percent": 0.8}, "LAK": {"specific_resistance_fOhm_m2": 1.11, "conductance_per_fOhm_m2": 0.5075, "perfect_crystal's_ballistic_conductance_per_fOhm_m2": 1.16, "percent_of_channels_reflected": 56.1, "program's_estimate_of_the_k_sum's_error_in_the_conductance_percent": 0.7}}, "clean_boundary's_specific_resistance_fOhm_m2": {"r²SCAN": 0.914, "PBEsol": 0.886, "LAK": 0.957}, "added_resistance_fOhm_m2": {"r²SCAN": 0.129, "PBEsol": 0.11, "LAK": 0.148}, "added_as_percent_of_the_clean": {"r²SCAN": 14, "PBEsol": 12, "LAK": 15}, "agreement": "All 3 methods with a value have it raise the resistance, by 12% to 15%.", "in_r²SCAN": {"guest's_neighbours_within_1.25_times_its_shortest_bonds_A": {"Mo": [2.09, 2.11, 2.11, 2.12, 2.14, 2.15]}, "widening_over_the_clean_boundary_A": 0.17, "grains'_slide_from_the_start_A": 0.12, "largest_change_in_a_distance_under_3.5_A_from_the_start_A": 0.13, "guest's_Bader_charge_e": -1.53}, "notes_on_the_results": {"doubts": ["In r²SCAN and PBEsol and LAK this cell or the clean one lacks the second, refined self-consistent run, so their difference is less sure.", "In the transmission's longer slab r²SCAN leaves a force of 0.13 eV/Å on a relaxed atom."]}}], "the_boundary": {"about": "In r²SCAN, for the clean boundary in the periodic bicrystal. A bond joins atoms within 3.8 Å. An atom is disturbed if its neighbours lie, as a root mean square, over a tenth of the shortest bond from their places in either grain.", "lattice_constants_A": [3.151, 3.151, 3.151], "energy_J_m2": 1.934, "excess_volume_A3_per_A2": 0.22, "repeat's_area_A2": 23.3, "the_boundary's_plane_is": "a glide plane", "disturbed_atoms_per_nm2": 25.8, "net_bonds_missing_per_nm2": 0.0, "shortest_distances_A": {"bicrystal": {"Mo–Mo": 2.53}, "bulk": {"Mo–Mo": 2.73}}}, "structure_at_4.3_guests_per_nm2": {"guest's_place_among_the_atoms_between_counted_from_0": 15, "repeat_in_the_plane_A": [[4.4559, 0.0, 0.0], [0.0, 5.225, 0.0]], "lower_crystal": {"fills_the_heights_below_A": 3.473, "vectors_A": [[-4.4559, 0.0, 0.0], [0.0, -5.225, 0.0], [2.2279, -1.425, 0.6717]], "atoms_A": [["Mo", 2.212, 3.922, 6.496]]}, "atoms_between_A": [["Mo", 2.21, 4.394, 3.813], ["Mo", 4.439, 2.977, 4.492], ["Mo", 2.21, 1.548, 5.149], ["Mo", 4.438, 0.13, 5.825], ["Mo", 2.212, 3.926, 6.503], ["Mo", 4.437, 2.504, 7.161], ["Mo", 2.208, 1.078, 7.849], ["Mo", 4.438, 4.882, 8.503], ["Mo", 2.201, 3.446, 9.191], ["Mo", 4.434, 2.04, 9.835], ["Mo", 2.22, 0.585, 10.538], ["Mo", 4.437, 4.398, 11.148], ["Mo", 2.191, 2.96, 11.979], ["Mo", 0.034, 1.492, 12.38], ["Mo", 4.4, 4.098, 13.728], ["C", 3.127, 2.373, 13.752], ["Mo", 2.246, 0.434, 14.031], ["Mo", 0.124, 1.636, 15.092], ["Mo", 2.278, 3.132, 15.533], ["Mo", 0.062, 4.543, 16.298], ["Mo", 2.31, 0.736, 16.959], ["Mo", 0.067, 2.192, 17.657], ["Mo", 2.289, 3.597, 18.306], ["Mo", 0.072, 5.031, 18.989], ["Mo", 2.297, 1.23, 19.649], ["Mo", 0.067, 2.652, 20.33], ["Mo", 2.298, 4.076, 20.996], ["Mo", 0.069, 0.279, 21.658], ["Mo", 2.297, 1.694, 22.338]], "upper_crystal": {"fills_the_heights_above_A": 22.677, "vectors_A": [[4.4559, 0.0, 0.0], [0.0, 5.225, 0.0], [-2.2279, 1.425, 0.6717]], "atoms_A": [["Mo", 2.298, 1.227, 19.654]]}}, "run_times": ["r²SCAN relaxation between two leads, in our DFT code, 2 runs (48 to 49 atoms): 47 to 96 s each on 16 vCPUs (AMD EPYC).", "r²SCAN relaxation of a bicrystal and its third vector, in our DFT code, 2 runs (152 to 153 atoms): 144 to 535 s each on 32 vCPUs (AMD EPYC 9755, Intel Xeon).", "r²SCAN relaxation between two leads, in our DFT code (193 atoms): 517 s on 32 vCPUs (AMD EPYC).", "r²SCAN transmission in our DFT code (289 atoms): 15,561 s on 32 vCPUs (AMD EPYC).", "PBEsol transmission in our DFT code (289 atoms): 7,267 s on 32 vCPUs (AMD EPYC).", "LAK transmission in our DFT code, in which at least one calculation stopped for want of memory (289 atoms): 738 s on 32 vCPUs (AMD EPYC).", "LAK transmission in our DFT code (289 atoms): 669 s on one H100.", "r²SCAN transmission in our DFT code, 2 runs (72 to 73 atoms): 1,141 to 2,307 s each on 16 vCPUs (Intel Xeon, Intel Xeon 6975P-C).", "PBEsol transmission in our DFT code, 2 runs (72 to 73 atoms): 1,071 to 1,325 s each on 16 vCPUs (AMD EPYC, Intel Xeon).", "LAK transmission in our DFT code, 2 runs (72 to 73 atoms): 717 to 4,239 s each on 16 vCPUs (AMD EPYC, Intel Xeon).", "r²SCAN relaxation of a bicrystal and its third vector, in our DFT code, 2 runs (38 to 39 atoms): 36 to 230 s each on 16 vCPUs (AMD EPYC, Intel Xeon)."]}